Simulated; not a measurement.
{"formula": "BaSrPd4Sn2", "space_group": "P-6m2", "property": "electric field gradients and quadrupole couplings", "method": {"name": "r²SCAN", "program": "our DFT code", "known_error": "In our tests on 74 crystals, 83 quadrupole couplings of various elements lay typically 10% from the measured ones, and within 25% four times in five, though small ones can be far off."}, "notes": ["The gradients are for atoms at rest. Vzz is the tensor's principal value of largest size. A coupling is the size of eQVzz/h, for the isotope's tabulated quadrupole moment Q (Stone, IAEA, INDC(NDS)-0833, 2021). A site's number counts its element's sites in the structure's order.", "Spin–orbit coupling is left out, which can move the gradients at and beside Sn. In our tests it moved some heavy elements' by next to nothing, and Bi's in Bi₂Se₃ by over half."], "caution": "Some of these results are doubtful; see the notes after them.", "values": {"sites": {"Ba": {"Vzz_1e21_V_per_m2": -15.5, "asymmetry": 0.0, "Vzz_axis": "along c (towards a neighbouring Pd)", "isotope": "137Ba", "quadrupole_coupling_size_MHz": 88.2, "highest_NQR_line_MHz": 44.1}, "Sr": {"Vzz_1e21_V_per_m2": -6.85, "asymmetry": 0.0, "isotope": "87Sr", "quadrupole_coupling_size_MHz": 50.5, "highest_NQR_line_MHz": 8.42}, "Pd1": {"Vzz_1e21_V_per_m2": 8.36, "asymmetry": 0.0, "isotope": "105Pd", "quadrupole_coupling_size_MHz": 133, "highest_NQR_line_MHz": 40.0}, "Pd2": {"Vzz_1e21_V_per_m2": 9.88, "asymmetry": 0.0, "isotope": "105Pd", "quadrupole_coupling_size_MHz": 158, "highest_NQR_line_MHz": 47.3}, "Sn": {"Vzz_1e21_V_per_m2": 15.9, "asymmetry": 0.0}}}, "structure": {"cell": {"a": 4.617, "c": 10.828}, "sites": [["Ba", "1a", 0, 0, 0], ["Sr", "1d", "1/3", "2/3", 0.5], ["Pd", "2g", 0, 0, 0.3031], ["Pd", "2h", "1/3", "2/3", 0.2141], ["Sn", "2i", "2/3", "1/3", 0.2592]], "relaxed_in": "r²SCAN", "starting_structure": "a calculated one from the Open Quantum Materials Database"}, "ground_state": {"method": "r²SCAN", "program": "our DFT code", "energy_above_hull_meV_per_atom": 19, "magnetic_order": "none"}, "notes_on_the_results": {"notes": ["The gradient at Pd1 and Pd2 is what is left of large parts that cancel. In our repeats of gradients over 0.3 × 10²¹ V/m² that passed our other checks, our DFT code's and VASP's sizes differed by over a quarter at 3 of 36 sites of Pd and 12 of 55 of Pt.", "At Sr, Pd1, Pd2 and Sn, a coarser mesh of k-points may change the gradient by up to a quarter, or by 0.04 × 10²¹ V/m² where it is small."]}, "run_times": {"this_property": ["Our DFT code, r²SCAN single point with electric field gradients (8 atoms, 2,592 k-points): 22 s on 16 vCPUs (AMD EPYC).", "Our DFT code, r²SCAN single point with electric field gradients (8 atoms, 1,176 k-points): 32 s on 4 vCPUs (AMD EPYC).", "Together these used 8.0 vCPU-minutes."]}}